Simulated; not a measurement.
{"formula": "Ca2AgAu3Ga4", "space_group": "P-4m2", "property": "Mössbauer parameters", "of": {"nucleus": "197Au"}, "method": {"name": "r²SCAN", "program": "dft", "known_error": "Those of linear gold(I) were 11 to 38% too small, and those of square-planar gold(III) up to 1.9 mm/s off, most of all where the measured one is near zero."}, "notes": ["Spin–orbit coupling is left out, which can move the gradients at and beside Au. In our tests it moved some heavy elements' by next to nothing, and Bi's in Bi₂Se₃ by over half.", "The line was fitted to shifts from −1.47 to +2.45 mm/s, so one outside that range may be further off."], "caution": "Some of these results are doubtful; see the notes after them.", "structure": {"cell": {"a": 4.332, "c": 10.785}, "sites": [["Ca", "2g", 0, 0.5, 0.2524], ["Ag", "1a", 0, 0, 0], ["Au", "1b", 0.5, 0.5, 0], ["Au", "2g", 0, 0.5, 0.6343], ["Ga", "1c", 0.5, 0.5, 0.5], ["Ga", "1d", 0, 0, 0.5], ["Ga", "2g", 0, 0.5, 0.8669]], "relaxed_in": "r²SCAN", "starting_structure": "a calculated one from the Alexandria database"}, "values": {"sites": {"Au1": {"isomer_shift_mm_per_s": null, "quadrupole_splitting_mm_per_s": 0.23, "Vzz_1e21_V_per_m2": 2.19, "asymmetry": 0, "Vzz_axis": "along c"}, "Au2": {"isomer_shift_mm_per_s": null, "quadrupole_splitting_mm_per_s": -0.19, "Vzz_1e21_V_per_m2": -1.77, "asymmetry": 0.31, "Vzz_axis": "along c (towards a neighbouring Ga)"}}}, "ground_state": {"method": "r²SCAN", "program": "dft", "energy_above_hull_meV_per_atom": 15, "magnetic_order": "none"}, "notes_on_the_results": {"notes": ["The parameters are for atoms at rest. Velocities are for the γ ray of 77.3 keV. The splitting has the sign of eQVzz, for the ground level's tabulated quadrupole moment Q of +547 mb (Stone, IAEA, INDC(NDS)-0833, 2021). A site's number counts its element's sites in the structure's order.", "At Au1 the isomer shift comes out as +3.63 mm/s.", "At Au1, a coarser mesh of k-points changes the quadrupole splitting by 0.04 mm/s.", "At Au2 the isomer shift comes out as +4.84 mm/s.", "By Löwdin's projections in the DFT code, Au1's d orbitals hold 9.60 electrons, and dxy + dx²−y² − (dxz + dyz)/2 − dz² is 0.00, with z along the axis of Vzz; Au2's d orbitals hold 9.56 electrons, and dxy + dx²−y² − (dxz + dyz)/2 − dz² is 0.00, with z along the axis of Vzz. These counts move charge from anions to cations, so they compare only between sites with like neighbours, and to about 0.03 electron. A positive imbalance makes Vzz more positive, but uneven p orbitals, which aren't counted, often outweigh it.", "The isomer shift is against a source in Pt, from the density at the nucleus by a straight line that is fitted to the measured shifts of 12 sites. It misses those by nearly a fifth of their range, so the shift isn't given as a value."]}, "run_times": {"this_property": ["r²SCAN single point with electric field gradients (10 atoms, 1,960 k-points): 3.5 min on 4 vCPUs (Intel Xeon).", "r²SCAN single point with electric field gradients on a coarser k-mesh as a check (10 atoms, 968 k-points): 38 s on 4 vCPUs (Intel Xeon).", "r²SCAN single point (10 atoms, 432 k-points): 42 s on 4 vCPUs (AMD EPYC).", "Together these used 19 vCPU-minutes."]}}